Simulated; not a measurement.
{"formula": "Li2VO2(PO4)", "space_group": "Pna2_1", "property": "elastic stiffness", "method": {"name": "r²SCAN, from the stresses under strains of about 1% with the atoms relaxed, at 0 K", "program": "dft", "known_error": "In our tests of r²SCAN on semiconductors and insulators without moments, the bulk modulus was typically 6% from the measured one (167 crystals), and the shear modulus 4%, mostly too high (57)."}, "notes": ["The constants are the independent ones, in Voigt's notation, with x along a and y in the plane of a and b.", "The first three moduli are a polycrystal's, as Hill's means of Reuss's and Voigt's bounds, and they give the sound speeds and the Debye temperature. The hydrostatic bulk modulus is a single crystal's, in the limit of zero pressure. The minimum conductivity is Cahill's estimate of what vibrations alone would carry in the same solid fully disordered, at high temperature, and isn't the crystal's.", "An elastically stable crystal can still have unstable vibrations.", "The remaining notes are on the crystal's structure and ground state.", "In a chromate or an alkali metal's vanadate, the gap in r²SCAN can be too wide, as four were by 15 to 23% in our tests."], "structure": {"cell": {"a": 10.295, "b": 4.63, "c": 8.52}, "sites": [["Li", "4a", 0.0885, 0.0262, 0], ["Li", "4a", 0.1317, 0.5343, 0.2976], ["V", "4a", 0.1094, 0.481, 0.6792], ["P", "4a", 0.2181, 0.0827, 0.4809], ["O", "4a", 0.0121, 0.2992, 0.1501], ["O", "4a", 0.0489, 0.2564, 0.8064], ["O", "4a", 0.0817, 0.232, 0.4894], ["O", "4a", 0.2125, 0.7361, 0.1182], ["O", "4a", 0.215, 0.757, 0.49], ["O", "4a", 0.221, 0.6876, 0.8236]], "relaxed_in": "r²SCAN", "starting_structure": "a calculated one from the Materials Project"}, "values": {"bulk_modulus_GPa": 68.8, "shear_modulus_GPa": 44.5, "young_modulus_GPa": 110, "poisson_ratio": 0.23, "elastically_stable": true, "elastic_constants_GPa": {"C11": 105, "C12": 24.2, "C13": 48.4, "C22": 158, "C23": 34.3, "C33": 154, "C44": 45.3, "C55": 45.2, "C66": 34.3}, "density_g_per_cm3": 3.14, "hydrostatic_bulk_modulus_GPa": 67.5, "bulk_modulus_bounds_GPa": [67.5, 70.1], "shear_modulus_bounds_GPa": [43.4, 45.7], "universal_anisotropy_index": 0.3, "bulk_over_shear_modulus": 1.55, "young_moduli_along_x_y_z_GPa": [88.4, 148, 129], "linear_compressibilities_along_x_y_z_per_TPa": [6.98, 4.55, 3.28], "longitudinal_sound_speed_km_per_s": 6.39, "transverse_sound_speed_km_per_s": 3.77, "mean_sound_speed_km_per_s": 4.17, "debye_temperature_K": 574, "minimum_lattice_thermal_conductivity_W_per_m_K": 1.7}, "ground_state": {"method": "r²SCAN", "program": "dft", "energy_above_hull_meV_per_atom": 4, "magnetic_order": "none"}, "run_times": {"this_property": ["r²SCAN relaxation in a fixed cell for the elastic constants, 7 runs (40 atoms, 60 k-points): from 31 s (4 steps) to 65 s (7 steps) on 16 vCPUs (AMD EPYC), summing to 6.2 min."]}}